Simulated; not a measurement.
{"formula": "Ti3SiN4", "space_group": "Pm-3m", "property": "magnetic moments under pressure", "method": {"name": "r²SCAN, from cells of slightly less and more volume with the shape and atoms relaxed, at 0 K", "program": "dft", "known_error": "In our tests of r²SCAN on three strongly magnetic metals, the net moment's fall with pressure was within 12% of the measured one in two of them, but three times too small in YFe₂, and in 29 crystals whose d ln m/d ln V was 1 or more, another meta-GGA found no magnetic order in half, and typically differed by a factor of two in the rest."}, "caution": "The crystal's structure or ground state is in some doubt; see the notes after the results.", "structure": {"cell": {"a": 4.228}, "sites": [["Ti", "3c", 0, 0.5, 0.5], ["Si", "1a", 0, 0, 0], ["N", "1b", 0.5, 0.5, 0.5], ["N", "3d", 0.5, 0, 0]], "relaxed_in": "r²SCAN", "starting_structure": "an ordered model of a disordered alloy, made by putting other elements into a structure from the Materials Project or the Crystallography Open Database and relaxing it with the learned potential PET-OMat"}, "values": {"log_moment_slope_with_log_volume": 10.7, "hydrostatic_bulk_modulus_GPa": 248}, "ground_state": {"method": "r²SCAN", "program": "dft", "energy_above_hull_meV_per_atom": 467, "magnetic_order": "antiferromagnetic", "kind_of_order_is_decided_in_this_method": false}, "notes_on_the_results": {"notes": ["With 2% less and more volume (steps of 0.02 in ln V), and the shape and atoms relaxed, in the same magnetic order, the pressure changes by +5.17 and −4.77 GPa, which is a bulk modulus of 248 GPa.", "The integral of the spin density's size, which is 0.07 μB per atom, changes by −25.35% when squeezed and by +17.50% when stretched, so d ln m/d ln V is 10.71.", "The remaining notes are on the crystal's structure and ground state.", "The magnetic order is undecided, since the lowest states are too close to rank with confidence. Only some starts reach its moments, and DFT often gives such a metal moments that the real one lacks, so this one's may not be real."]}, "run_times": {"this_property": ["r²SCAN relaxation in a fixed cell, 5 runs (16 atoms, 9×9×9 k-mesh, spin-polarised, 1 step): 10 to 13 s each on 16 vCPUs (AMD EPYC), summing to 56 s."]}}